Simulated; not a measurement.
{"formula": "Ca6BiO8", "space_group": "Fm-3m", "property": "magnetic moments under pressure", "method": {"name": "r²SCAN, from cells of slightly less and more volume with the shape and atoms relaxed, at 0 K", "program": "dft", "known_error": "In our tests of r²SCAN on three strongly magnetic metals, the net moment's fall with pressure was within 12% of the measured one in two of them, but three times too small in YFe₂, and in 29 crystals whose d ln m/d ln V was 1 or more, another meta-GGA found no magnetic order in half, and typically differed by a factor of two in the rest."}, "notes": ["The values leave out spin–orbit coupling.", "The remaining notes are on the crystal's structure and ground state.", "Without a U, r²SCAN can turn an insulating oxide or halide with moments into a metal.", "r²SCAN can give a metal moments that are too large, or that the real one lacks, and can choose the wrong order."], "caution": "The crystal's structure or ground state is in some doubt; see the notes after the results.", "structure": {"cell": {"a": 9.632}, "sites": [["Ca", "24d", 0, 0.25, 0.25], ["Bi", "4a", 0, 0, 0], ["O", "8c", 0.25, 0.25, 0.25], ["O", "24e", 0.2325, 0, 0]], "relaxed_in": "r²SCAN", "starting_structure": "a calculated one from the Alexandria database"}, "values": {"log_moment_slope_with_log_volume": null, "hydrostatic_bulk_modulus_GPa": 99.5}, "ground_state": {"method": "r²SCAN", "program": "dft", "energy_above_hull_meV_per_atom": 51, "magnetic_order": "ferromagnetic", "kind_of_order_is_decided_in_this_method": false}, "notes_on_the_results": {"notes": ["With 2% less and more volume (steps of 0.02 in ln V), and the shape and atoms relaxed, in the same magnetic order, the pressure changes by +2.08 and −1.90 GPa, which is a bulk modulus of 99.5 GPa.", "The moments are too weak for a slope, at 0.030 μB per atom. From the squeezed cell to the stretched one, the integral of the spin density's size is 0.030, 0.030 and 0.031 μB per atom.", "The remaining notes are on the crystal's structure and ground state.", "The magnetic order is undecided, since no order with opposed spins was tried.", "The ground state's Fermi level lies about 1.1 eV above a gap of about 1.3 eV, with 1 electron between them for every 15 atoms, and about 0.4 eV below a gap of about 2.3 eV, with 1 hole between them for every 15 atoms.", "By the formula's charges, its Bi has a partly filled s shell, so in the real crystal those ions may split into two valences, and have no moments. In our tests the lowest forms of BaBiO₃, SrBiO₃ and BiO₂ had two Bi sites and no moments."]}, "run_times": {"this_property": ["r²SCAN relaxation in a fixed cell, 3 runs (15 atoms, 432 k-points, spin-polarised): from 14 s to 21 s (both of those: 3 steps) on 16 vCPUs (AMD EPYC), summing to 50 s."]}}